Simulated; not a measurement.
{"fragment": "CH3CH(CH3)CH3", "formula": "C4H10", "face": "Al₃Sc(111)", "about": "Part of a network of reactions for the thermal atomic layer deposition of Al3Sc on itself. The slab was cut from the crystal at rev-vdW-DF2's lattice (a = 4.094 Å), and is 7.3 Å thick, with its lowest 50% of atoms held and Al and Sc outermost. In rev-vdW-DF2 it had the lowest surface energy of 9 endings of 5 low-index faces that aren't polar, each in its smallest cell, at chemical potentials midway between those of the film's equilibria with its two neighbouring solids. In rev-vdW-DF2's tests of this slab with Cl, CO and an adatom, a finer k-mesh than the energies' moved an energy of adsorption by up to 0.03 eV (2.3%), a wider cell (where the site was the same) by 0.04 eV (2.8%), and more held layers by 0.11 eV (7.6%), where the percentages are of those energies' mean size.", "method": "Plane-wave PAW DFT. rev-vdW-DF2 made the structures and vibrations, from starts that learned potentials proposed, and r²SCAN+rVV10, optB88-vdW and RPBE are single points on those structures. optB88-vdW is close kin to rev-vdW-DF2, so their agreement shows little, and RPBE has no dispersion, so it binds large fragments too weakly. A star marks what is adsorbed. Each fragment is alone in its cell on a clean face, where a film that grows is crowded and rough. Energies are electronic, with no zero-point energy unless they say so. The slab is Al48Sc16, with its lowest 32 atoms held, in a cell of 1.16 nm² by 25 Å, with a dipole correction. Its k-mesh is 2×2 shifted for structures and 3×3 shifted for energies, which are extrapolated from a Gaussian smearing of 0.2 eV. Each energy had a search for lower electronic states. rev-vdW-DF2's also tested for a magnet, and the other methods have spin only where it found one. Free molecules and solids were relaxed in rev-vdW-DF2 too, in cells and meshes of their own, and each method has one cutoff for them and the slab. Atoms count as bonded within 1.22 times the sum of their covalent radii plus 0.1 Å, and hollows of different stacking aren't told apart. Wavenumbers are with the slab held still, so by the reduced mass the stretch of a bond to one of its atoms is too low, by up to about half where that atom is much the lighter.", "search": "The learned potential PET-MAD relaxed 56 starts, which were made by docking it at random sites. It then tried 32 changes to the lowest. Another learned potential relaxed 96 more starts. DFT relaxed 5 of the proposed structures.", "known_errors": ["Against 9 binding energies of H, O and small molecules on Ru, Rh and Ir, derived from measurements, the mean absolute error was 0.33 eV (29% of the mean size) in rev-vdW-DF2, 0.49 (43%) in r²SCAN+rVV10, 0.33 (29%) in optB88-vdW and 0.29 (25%) in RPBE. In rev-vdW-DF2, all of them were too strong. RPBE's error is mostly that of NH₃ and two alkanes, which it binds too weakly or not at all. In rev-vdW-DF2, 7 differences between them of over 0.2 eV (0.61 on average) were 25% off, and 100% had the right sign. So rev-vdW-DF2 missed our pass mark (0.2 eV and 25%, with differences under 50% off and 85% right in sign). Trends between faces are barely tested. No measured case had a halogen, a precursor or a large ligand, or was on Mo or a compound.", "A random 75 early fragments were searched again, about three times as hard and from another seed. In rev-vdW-DF2 that found a state over 0.1 eV lower (3% of a mean formation energy) in 6 of them, by at most 0.8 eV. The larger ones among them had had about 50 to 65 starts on PET-MAD, where later ones have 112."], "adsorption_energy_eV": {"reaction": "CH3CH(CH3)CH3(g) → CH3CH(CH3)CH3*", "rev-vdW-DF2": -0.44, "r²SCAN+rVV10": -0.43, "optB88-vdW": -0.52, "RPBE": 0.16, "range": "0.68 eV, 175% of their mean size (0.09 eV without RPBE)", "signs": "differ, but only by RPBE's"}, "formation_energy_eV": {"reaction": "4 CH4(g) → CH3CH(CH3)CH3* + 3 H2(g)", "rev-vdW-DF2": 1.46, "r²SCAN+rVV10": 1.72, "optB88-vdW": 1.38, "RPBE": 2.52, "range": "1.14 eV, 64% of their mean size (0.34 eV without RPBE)", "signs": "agree"}, "desorption": {"about": "Whole, by detailed balance with an ideal gas, assuming that every collision sticks with no barrier, on 15 sites a nm². It may react sooner. The adsorbate's atoms vibrate harmonically on a rigid slab, with imaginary modes and those under 50 cm⁻¹ raised to that, which understates the entropy of what is loosely bound.", "°C": [200, 300, 400], "rev-vdW-DF2_zero_point_change_on_adsorbing_eV": -0.01, "free_energy_of_adsorption_at_10_Pa_eV": {"rev-vdW-DF2": [0.66, 0.87, 1.09], "r²SCAN+rVV10": [0.66, 0.88, 1.09], "optB88-vdW": [0.57, 0.79, 1.0]}, "log10_rate_constant_per_s": {"rev-vdW-DF2": [11.0, 11.7, 12.1], "r²SCAN+rVV10": [11.1, 11.7, 12.1], "optB88-vdW": [10.1, 10.9, 11.5], "range": [1.0, 0.8, 0.6]}, "unbound_at_this_structure_or_too_weakly_bound_for_a_rate_in": ["RPBE"]}, "in_rev-vdW-DF2": {"bonded": "no bond to the slab", "bonds_to_the_slab_Å": "none, and the nearest contact is 2.35 Å", "own_bonds_Å": {"C1–C5": 1.53, "C5–C7": 1.53, "C5–C11": 1.53}, "bader_charge_e": -0.07, "bader_charges_e": {"C1": 0.02, "C5": 0.1, "C7": 0.02, "C11": 0.02}, "work_function_eV": {"clean": 4.43, "with_it": 4.2}, "largest_move_of_a_slab_atom_Å": 0.01, "wavenumbers_cm-1": "28 36 43 69 74 78 223 264 267 360 361 437 789 872 873 930 950 951 1131 1131 1169 1249 1249 1347 1347 1376 1422 1429 1430 1447 1447 1459 2731 2922 2924 2929 2988 2988 2993 2995 2996 2996", "poses_and_their_eV_above_it_on_the_structures_mesh": [["no bond to the slab", 0.0], ["no bond to the slab", 0.03], ["no bond to the slab", 0.07]], "structure_Å": "C1 0.00 0.00 3.73; H2 -0.37 0.97 3.37; H3 0.03 0.04 4.83; H4 1.03 -0.14 3.36; C5 -0.91 -1.14 3.28; H6 -0.90 -1.14 2.16; C7 -2.35 -0.93 3.72; H8 -2.75 0.03 3.36; H9 -3.01 -1.73 3.36; H10 -2.41 -0.92 4.83; C11 -0.37 -2.50 3.73; H12 -1.01 -3.32 3.35; H13 -0.36 -2.56 4.83; H14 0.65 -2.67 3.36"}, "run_times": ["a search for a fragment's poses with the learned potential PET-MAD (78 atoms): 212 s on 16 vCPUs (AMD EPYC).", "relaxations with a learned potential, and not DFT (78 atoms): 18 s on one shared H100.", "rev-vdW-DF2 relaxation of a slab, 6 runs (64 to 78 atoms): 17 to 187 s each on 16 vCPUs (AMD EPYC).", "rev-vdW-DF2 single point on a slab, with a search for lower electronic states, 3 runs (64 to 78 atoms): 14 to 118 s each on 16 vCPUs (AMD EPYC).", "r²SCAN+rVV10 single point on a slab, with a search for lower electronic states, 2 runs (64 to 78 atoms): 59 to 64 s each on 16 vCPUs (AMD EPYC).", "optB88-vdW single point on a slab, with a search for lower electronic states, 2 runs (64 to 78 atoms): 23 to 25 s each on 16 vCPUs (AMD EPYC).", "RPBE single point on a slab, with a search for lower electronic states, 2 runs (64 to 78 atoms): 12 to 27 s each on 16 vCPUs (AMD EPYC).", "rev-vdW-DF2 force constants of an adsorbate by finite differences in the DFT code, 3 runs (78 atoms): 220 to 237 s each on 16 vCPUs (AMD EPYC)."]}